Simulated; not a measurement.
{"formula": "Pb2VO(PO4)2", "space_group": "P2_1/c", "property": "magnetic ordering temperature, exchange couplings and magnons", "method": {"name": "r²SCAN+U (U = 1 eV on V) fit to collinear orders' energies, with a classical Monte Carlo", "program": "The DFT code and UppASD 6.0.2", "known_error": "On oxides and fluorides with a U it was mostly too low, and came within a quarter of the measured ordering temperature for 7 of 9 in our first test but only 1 of 11 in a second, where it gave 0.1 to 2 times the measured one, and it was far too high for a ferromagnetic iodide."}, "notes": ["These values belong to the calculated collinear order, which may well not be the real one, and another order would have others.", "The couplings are from the energies of collinear orders, with the relaxed crystal held. 15 runs were made, in cells of up to 112 atoms. The k-meshes have 8 to 18 points.", "The Curie–Weiss temperature is much rougher than an ordering temperature, and can have the wrong sign where couplings compete.", "A coupling's neighbours are the number of such pairs that an atom of its first site has, on average.", "With the same couplings, quantum spins S would have mean-field and Curie–Weiss temperatures (S + 1)/S times as large as these classical ones.", "With a U the couplings and magnons may still be too strong. Classical spins order too low, which can hide that in the temperature.", "The values leave out spin–orbit coupling.", "The remaining notes are on the crystal's structure and ground state.", "r²SCAN+U can choose the wrong magnetic order, or give one to a crystal that really has none.", "A U can give moments to a compound with one d electron that really has none, as it does the metal SrVO₃, and VO₂, whose ions really pair."], "caution": "Some of these results are doubtful; see the notes after them.", "values": {"neel_temperature_K": 2.2, "mean_field_temperature_K": 5.1, "curie_weiss_temperature_K": 1.9, "model_keeps_the_order": true, "magnon_bandwidth_meV": 4.5, "fastest_magnon_speed_km_per_s": 1.2, "mean_spins_with_what_they_induce_μB": {"V": 1.0}, "chief_couplings": [{"pair": "V–V", "distance_Å": 4.46, "neighbours": 1, "spins": "opposed", "J_meV": 0.45}, {"pair": "V–V", "distance_Å": 4.65, "neighbours": 1, "spins": "opposed", "J_meV": 0.32}, {"pair": "V–V", "distance_Å": 4.69, "neighbours": 2, "spins": "parallel", "J_meV": 0.45}, {"pair": "V–V", "distance_Å": 6.3, "neighbours": 2, "spins": "opposed", "J_meV": -0.22}, {"pair": "V–V", "distance_Å": 6.32, "neighbours": 2, "spins": "opposed", "J_meV": -0.37}, {"pair": "V–V", "distance_Å": 8.77, "neighbours": 2, "spins": "parallel", "J_meV": 0.0}]}, "structure": {"cell": {"a": 9.872, "b": 9.061, "c": 8.774, "beta": 100.51}, "sites": [["Pb", "4e", 0.1396, 0.1926, 0.0205], ["Pb", "4e", 0.2158, 0.643, 0.8941], ["V", "4e", 0.437, 0.0009, 0.7425], ["P", "4e", 0.0756, 0.5468, 0.232], ["P", "4e", 0.4671, 0.2498, 0.4958], ["O", "4e", 0.0565, 0.0991, 0.3777], ["O", "4e", 0.0601, 0.1213, 0.7509], ["O", "4e", 0.0903, 0.6177, 0.3958], ["O", "4e", 0.2048, 0.5847, 0.164], ["O", "4e", 0.3703, 0.1518, 0.5731], ["O", "4e", 0.3712, 0.1493, 0.8839], ["O", "4e", 0.4008, 0.5347, 0.7239], ["O", "4e", 0.4289, 0.6617, 0.3885], ["O", "4e", 0.4384, 0.6505, 0.0807]], "relaxed_in": "r²SCAN+U (U = 1 eV on V)", "starting_structure": "a measured one from the Crystallography Open Database"}, "measured": ["The measured magnetic order is antiferromagnetic, in a columnar pattern, at 1.5 K, by neutron diffraction, on a single crystal (Bettler et al., arXiv:1902.11172, 2019).", "The measured Néel temperature is 3.5 K, by neutron diffraction, on a single crystal (Bettler et al., arXiv:1902.11172, 2019).", "A real order can be non-collinear, or repeat over a longer distance than any of the few arrangements that are calculated."], "ground_state": {"method": "r²SCAN+U", "program": "dft", "energy_above_hull_meV_per_atom": 0, "magnetic_order": "antiferromagnetic", "kind_of_order_is_decided_in_this_method": false}, "notes_on_the_results": {"notes": ["They are fitted to E = −Σ J e·e over pairs of unit vectors, so a positive J favours parallel spins. There are 7 couplings, out to 8.9 Å, which take in those of longer bonds. Of the couplings, 1 is too small to tell from none, and taken as none. The fit misses the energies by 0.00 meV per spin, where those energies span 2.1 meV per spin.", "All of one atom's couplings add up to: V +1.33 meV. In such a sum each counts as positive where it favours this order. In the model, parallel spins lie 0.42 meV per spin above this order, with the structure held.", "In the model this order is stable against every small turn, so no spiral, canting or other order lies lower.", "In one direction its order has next to no stiffness, since its layers or chains are hardly coupled or since couplings cancel, and a lone layer or chain of such spins never quite orders. So the Monte Carlo's figure is only an estimate: the temperature at which the order spreads across the finite sample that was simulated, or across one of its layers. Whether and where the real crystal orders would depend on its anisotropy and on quantum fluctuations, which are left out. Couplings that oppose this order cancel 37% of those that favour it. The Monte Carlo's figure is sensitive to errors in that share.", "The magnons are from linear spin-wave theory without anisotropy. The long waves' speed in the slowest direction couldn't be settled.", "The remaining notes are on the crystal's structure and ground state.", "The magnetic order is undecided, since the lowest states are too close to rank with confidence.", "The gap depends on the order: in r²SCAN+U and on the same k-points, another state, with a net moment of 1.0 μB per formula unit, has a gap that is 0.23 eV narrower."]}, "run_times": {"this_property": ["r²SCAN+U single point, 15 runs (spin-polarised): from 47 s to 1.7 min (both of those: 112 atoms, 8 k-points) on 16 vCPUs (Intel Xeon), summing to 17 min.", "UppASD, classical Heisenberg Monte Carlo temperature scan with the model's ground state and spin waves (4 spins and 20 couplings per cell, supercells of some thousands of spins): 46 s on 16 vCPUs (AMD EPYC).", "Together these used 4.6 vCPU-hours."]}}